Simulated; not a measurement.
{"material": "amorphous SiO₂/largely crystalline HfO₂ with an oxide layer of 50% La and 50% Lu", "family": "dipole layers between amorphous silica and largely crystalline hafnia", "design": {"dopant": "La", "codopant": "Lu", "share": 50}, "added_cations_1e14_per_cm2": {"La": 3.63, "Lu": 3.63}, "method": "Learned potentials made this structure. NEP89 quenched the two films, and PET-MAD relaxed them, and then, with every mass set to 25 u, melted the middle of the stack at 5000 K, held it at 3200 K for 4.5 ps, cooled it to 1400 K in 9 ps and then to 100 K, and relaxed it. r²SCAN at 500 eV (PAW, Γ point, dipole correction) then relaxed it for up to 12 steps, towards 0.12 eV/Å. Atoms tagged 0 stayed where the potentials put them, and those tagged 2 moved as one body. The undoped stacks' and crystalline oxides' values were calculated beforehand in the DFT code, with the same PAW files. A threshold shift is the vacuum step of a blank, which is the same stack with a layer of HfO₂, less this stack's.", "check_against_measurements": "This method missed its check: for six elements, differences between mean shifts were 0.32 V off, where 0.25 was allowed and predicting no change gives 0.44. That supports a large change's direction, and not its size. The other quantities are unchecked. No measured shift was compared for Lu.", "limits": "There is no silicon channel, gate metal or fixed charge, and the layer was put at the interface by hand. The potentials have no explicit long-range electrostatics. PET-MAD's energies favour large dipoles more than r²SCAN's do, so it probably exaggerates differences between layers. The slab's free faces can set its gap. The melt's height is fixed by an assumed volume for each oxide, which the added thickness mostly repeats.", "note": "This is one small glass. Its step scatters from glass to glass by 0.6 to 1.2 V, depending on the layer, so only the mean of many is a prediction. A state's shares are as the DFT code divides it among the atoms, and another division would give other shares.", "zero_of_the_shifts": "The blank only adds HfO₂ to HfO₂, which should shift nothing, yet its vacuum step lies 0.26 ± 0.05 V from that of the stack with no layer, for an unknown cause. So the zero of these shifts is unsure by about that much, and those from the blank were mostly more negative than the measured ones.", "threshold_shift_of_all_cells_V": {"mean": -0.413, "standard_error": 0.068, "cells": 128, "mean_from_the_stack_with_no_layer": -0.148}, "r2SCAN": {"vacuum_step_hafnia_less_silica_eV": -2.503, "slab_gap_eV": 3.413, "highest_filled_state_shares": {"Si": 0.03, "O": 0.89, "Hf": 0.0, "La": 0.01, "Lu": 0.07}, "lowest_empty_state_shares": {"Si": 0.0, "O": 0.39, "Hf": 0.61, "La": 0.0, "Lu": 0.0}, "threshold_shift_V": 0.411, "largest_force_left_eV_per_angstrom": 0.055, "dopants": {"La": {"effective_coordination_number": 4.87, "oxygen_bond_angstrom": 2.409, "share_of_its_oxygens_on_Si": 0.59, "share_of_its_oxygens_on_Hf": 0.41}, "Lu": {"effective_coordination_number": 5.21, "oxygen_bond_angstrom": 2.186, "share_of_its_oxygens_on_Si": 0.42, "share_of_its_oxygens_on_Hf": 0.58}}, "Si_O_Si_bridges": 40, "oxygens_on_one_Si": 16, "O_O_bonds": 0}, "structure_from_the_learned_potentials": {"cell_angstrom": [10.5, 10.5, 29.0], "elements": "Si O Si Si Si O O O O Si O O Si O O O O O Si O O Si O O Si Si O Si O Si O O O O Si O O Si O Si O O O Si Si O Si Si Si O Si O O O Si O O O O O O O O Si O O O O O Si O O O Hf Hf Hf Hf Hf Hf O Hf O Hf O O O O O Hf Hf O O O O Hf O O O Hf O O O O O Hf O O O O Hf Hf Hf Hf O O O O O O O O Hf O Hf O O O Hf O O O O Hf O O O O Hf O Hf O O Hf O O La La O O La O Lu O La Lu Lu O O Lu O O O O O", "tags": "11110110001110111110001100100110001001000111100100111100011001000011011112122121111121212221122221111212121121221211221111211221112211222222122211111111111111111111", "positions_angstrom": [[9.946, 9.057, 11.224], [8.775, 10.134, 11.525], [6.566, 7.803, 12.054], [2.147, 6.956, 9.268], [8.864, 7.868, 6.247], [9.908, 1.825, 12.377], [1.174, 5.676, 9.506], [5.533, 2.681, 6.585], [7.373, 4.471, 5.945], [2.384, 2.802, 8.8], [9.751, 6.434, 14.171], [9.46, 4.202, 10.165], [9.991, 3.79, 16.388], [10.433, 10.126, 8.476], [3.178, 9.866, 9.611], [8.905, 1.376, 9.672], [9.508, 8.021, 10.028], [3.477, 1.926, 9.602], [8.11, 7.497, 9.38], [9.747, 3.645, 5.296], [7.304, 3.575, 8.389], [9.928, 2.061, 5.676], [0.504, 3.581, 17.675], [2.822, 9.655, 12.312], [4.35, 5.27, 8.705], [6.373, 3.944, 7.095], [0.768, 9.902, 10.793], [0.784, 9.171, 7.464], [3.167, 4.187, 8.586], [6.092, 5.494, 13.855], [1.024, 4.464, 11.878], [6.188, 0.344, 5.566], [8.029, 0.079, 7.411], [1.421, 7.861, 8.149], [0.571, 4.426, 10.363], [2.064, 2.247, 7.337], [4.922, 0.519, 7.919], [0.432, 7.518, 13.847], [10.311, 8.581, 6.326], [8.949, 4.845, 6.078], [3.718, 6.763, 8.784], [9.392, 5.328, 16.471], [10.356, 8.22, 12.508], [8.505, 4.573, 8.927], [4.305, 0.521, 9.429], [1.906, 10.106, 6.78], [2.13, 1.106, 6.204], [8.802, 1.265, 11.306], [5.07, 1.144, 6.418], [5.334, 5.141, 7.436], [8.696, 6.297, 15.338], [2.243, 7.71, 10.699], [5.311, 0.604, 10.665], [7.798, 5.924, 9.409], [7.746, 10.481, 5.806], [3.649, 1.097, 5.62], [9.071, 6.394, 5.572], [5.092, 4.884, 10.068], [6.421, 6.196, 12.406], [9.815, 1.931, 7.305], [0.899, 1.515, 5.205], [8.298, 7.699, 16.093], [9.45, 4.824, 7.634], [9.256, 0.728, 8.244], [8.181, 7.773, 7.732], [7.981, 8.925, 5.366], [4.951, 6.405, 14.622], [7.479, 2.054, 11.825], [8.751, 1.072, 5.088], [2.277, 9.33, 10.86], [7.025, 8.041, 10.488], [1.11, 3.005, 9.724], [0.316, 6.268, 18.334], [7.094, 8.996, 23.482], [3.708, 9.845, 19.83], [8.844, 6.412, 22.383], [5.342, 1.16, 22.381], [3.47, 4.89, 19.736], [5.342, 6.409, 22.384], [3.593, 0.741, 18.442], [7.216, 5.026, 19.761], [7.116, 0.738, 18.288], [8.596, 2.117, 18.568], [1.899, 6.2, 20.276], [1.841, 10.29, 23.852], [8.912, 6.179, 20.236], [0.097, 5.003, 21.904], [3.771, 3.289, 18.501], [0.093, 8.998, 23.483], [1.842, 6.41, 22.388], [0.089, 10.252, 21.899], [1.704, 0.936, 20.149], [5.344, 0.895, 20.254], [3.591, 10.247, 21.897], [0.093, 3.746, 23.485], [7.094, 2.273, 22.093], [1.84, 2.596, 23.908], [7.133, 6.281, 18.233], [5.313, 1.954, 18.338], [10.408, 1.026, 18.257], [8.72, 8.944, 19.566], [8.844, 7.847, 23.91], [8.813, 0.194, 15.399], [5.342, 10.288, 23.854], [7.034, 9.986, 19.859], [0.094, 7.528, 22.093], [3.332, 8.782, 17.704], [5.081, 1.482, 16.47], [8.841, 10.289, 23.858], [1.879, 7.52, 18.55], [8.844, 1.16, 22.383], [3.593, 8.996, 23.481], [0.051, 10.09, 19.743], [1.842, 7.85, 23.912], [5.312, 5.671, 20.211], [1.747, 3.622, 19.9], [7.095, 10.246, 21.897], [3.592, 7.522, 22.096], [8.838, 0.887, 20.291], [7.462, 8.361, 13.313], [5.823, 9.199, 16.351], [7.305, 9.482, 14.964], [0.092, 2.28, 22.09], [1.886, 2.083, 18.433], [0.302, 8.884, 17.993], [7.094, 7.523, 22.094], [8.84, 5.038, 23.855], [3.876, 10.395, 16.387], [9.007, 3.704, 19.714], [1.896, 8.875, 20.034], [5.343, 2.596, 23.907], [3.589, 4.995, 21.901], [0.166, 4.857, 19.756], [3.776, 9.627, 14.622], [7.09, 4.997, 21.899], [3.592, 2.273, 22.094], [5.341, 5.038, 23.857], [3.591, 3.745, 23.485], [8.844, 2.597, 23.91], [1.84, 1.162, 22.379], [7.376, 5.497, 14.89], [5.343, 7.847, 23.908], [7.093, 3.744, 23.483], [1.842, 5.039, 23.864], [5.419, 8.824, 19.582], [7.976, 2.297, 14.175], [1.461, 2.711, 13.097], [8.665, 2.848, 16.697], [6.713, 3.323, 18.79], [5.285, 7.127, 17.11], [5.131, 8.504, 12.224], [9.011, 7.345, 18.19], [1.815, 6.76, 13.644], [5.369, 3.124, 11.358], [3.552, 7.83, 13.513], [0.222, 10.218, 16.242], [3.351, 6.132, 18.153], [10.47, 3.299, 14.947], [4.679, 0.196, 12.747], [2.011, 0.941, 16.504], [5.95, 3.914, 13.563], [0.591, 8.623, 15.026], [3.662, 2.086, 12.68], [6.459, 0.495, 14.016]]}, "structure_after_r2SCAN": {"cell_angstrom": [10.5, 10.5, 29.0], "elements": "Si O Si Si Si O O O O Si O O Si O O O O O Si O O Si O O Si Si O Si O Si O O O O Si O O Si O Si O O O Si Si O Si Si Si O Si O O O Si O O O O O O O O Si O O O O O Si O O O Hf Hf Hf Hf Hf Hf O Hf O Hf O O O O O Hf Hf O O O O Hf O O O Hf O O O O O Hf O O O O Hf Hf Hf Hf O O O O O O O O Hf O Hf O O O Hf O O O O Hf O O O O Hf O Hf O O Hf O O La La O O La O Lu O La Lu Lu O O Lu O O O O O", "tags": "11110110001110111110001100100110001001000111100100111100011001000011011112122121111121212221122221111212121121221211221111211221112211222222122211111111111111111111", "positions_angstrom": [[10.008, 8.986, 11.184], [8.803, 10.028, 11.458], [6.693, 7.732, 12.028], [2.148, 6.944, 9.26], [8.864, 7.868, 6.247], [9.871, 1.719, 12.355], [1.179, 5.664, 9.54], [5.533, 2.681, 6.585], [7.373, 4.471, 5.945], [2.384, 2.802, 8.8], [9.846, 6.276, 14.049], [9.46, 4.186, 10.172], [10.182, 3.576, 16.322], [10.433, 10.126, 8.476], [3.183, 9.849, 9.574], [8.886, 1.37, 9.669], [9.592, 7.943, 9.992], [3.473, 1.915, 9.609], [8.167, 7.47, 9.356], [9.747, 3.645, 5.296], [7.304, 3.575, 8.389], [9.928, 2.061, 5.676], [0.703, 3.346, 17.6], [2.92, 9.628, 12.278], [4.35, 5.27, 8.705], [6.373, 3.944, 7.095], [0.812, 9.884, 10.797], [0.784, 9.171, 7.464], [3.167, 4.187, 8.586], [6.222, 5.397, 13.789], [1.027, 4.37, 11.892], [6.188, 0.344, 5.566], [8.029, 0.079, 7.411], [1.421, 7.861, 8.149], [0.571, 4.403, 10.376], [2.064, 2.247, 7.337], [4.922, 0.519, 7.919], [0.535, 7.363, 13.742], [10.311, 8.581, 6.326], [8.949, 4.845, 6.078], [3.718, 6.763, 8.784], [9.584, 5.127, 16.354], [10.426, 8.159, 12.475], [8.516, 4.559, 8.924], [4.301, 0.508, 9.413], [1.906, 10.106, 6.78], [2.13, 1.106, 6.204], [8.78, 1.154, 11.28], [5.07, 1.144, 6.418], [5.334, 5.141, 7.436], [8.855, 6.136, 15.271], [2.274, 7.695, 10.698], [5.327, 0.569, 10.631], [7.813, 5.909, 9.401], [7.746, 10.481, 5.806], [3.649, 1.097, 5.62], [9.071, 6.394, 5.572], [5.079, 4.898, 10.08], [6.563, 6.118, 12.362], [9.815, 1.931, 7.305], [0.899, 1.515, 5.205], [8.51, 7.53, 16.068], [9.45, 4.824, 7.634], [9.256, 0.728, 8.244], [8.181, 7.773, 7.732], [7.981, 8.925, 5.366], [5.031, 6.26, 14.53], [7.442, 1.878, 11.836], [8.751, 1.072, 5.088], [2.322, 9.312, 10.842], [7.112, 8.029, 10.474], [1.11, 2.986, 9.729], [0.539, 5.985, 18.259], [7.311, 8.649, 23.408], [3.918, 9.534, 19.747], [9.061, 6.065, 22.31], [5.558, 0.814, 22.307], [3.687, 4.604, 19.649], [5.558, 6.063, 22.311], [3.809, 0.465, 18.403], [7.426, 4.744, 19.676], [7.32, 0.455, 18.21], [8.792, 1.842, 18.489], [2.114, 5.895, 20.202], [2.057, 9.944, 23.778], [9.129, 5.878, 20.162], [0.314, 4.657, 21.83], [3.983, 3.008, 18.439], [0.31, 8.652, 23.409], [2.058, 6.064, 22.314], [0.306, 9.906, 21.825], [1.915, 0.624, 20.074], [5.567, 0.583, 20.196], [3.807, 9.901, 21.823], [0.31, 3.4, 23.411], [7.31, 1.926, 22.019], [2.057, 2.25, 23.835], [7.332, 5.994, 18.155], [5.521, 1.672, 18.288], [10.598, 0.761, 18.196], [8.93, 8.653, 19.5], [9.061, 7.501, 23.836], [8.994, 0.023, 15.358], [5.558, 9.942, 23.78], [7.249, 9.695, 19.777], [0.31, 7.182, 22.019], [3.542, 8.514, 17.658], [5.265, 1.242, 16.427], [9.057, 9.943, 23.784], [2.096, 7.235, 18.474], [9.06, 0.814, 22.309], [3.81, 8.65, 23.408], [0.26, 9.799, 19.663], [2.059, 7.504, 23.838], [5.525, 5.369, 20.161], [1.959, 3.33, 19.829], [7.311, 9.9, 21.824], [3.808, 7.176, 22.022], [9.04, 0.593, 20.222], [7.611, 8.242, 13.288], [5.978, 8.961, 16.297], [7.474, 9.332, 14.934], [0.309, 1.934, 22.016], [2.101, 1.801, 18.357], [0.519, 8.618, 17.928], [7.31, 7.176, 22.02], [9.056, 4.692, 23.781], [4.084, 10.134, 16.344], [9.221, 3.413, 19.639], [2.108, 8.561, 19.978], [5.559, 2.25, 23.833], [3.806, 4.649, 21.828], [0.384, 4.554, 19.663], [3.904, 9.462, 14.564], [7.307, 4.65, 21.825], [3.808, 1.927, 22.02], [5.557, 4.691, 23.783], [3.808, 3.398, 23.411], [9.061, 2.251, 23.837], [2.056, 0.816, 22.305], [7.451, 5.434, 14.9], [5.56, 7.501, 23.834], [7.31, 3.398, 23.409], [2.059, 4.693, 23.79], [5.64, 8.532, 19.508], [8.069, 2.157, 14.127], [1.527, 2.513, 12.957], [8.849, 2.661, 16.657], [6.92, 3.033, 18.748], [5.498, 6.844, 16.967], [5.268, 8.445, 12.21], [9.229, 7.058, 18.117], [1.916, 6.625, 13.496], [5.421, 3.082, 11.294], [3.643, 7.719, 13.39], [0.392, 10.003, 16.184], [3.582, 5.857, 18.084], [10.668, 3.072, 14.892], [4.811, 0.127, 12.724], [2.206, 0.694, 16.488], [6.112, 3.819, 13.511], [0.731, 8.402, 14.974], [3.778, 2.018, 12.663], [6.59, 0.336, 14.042]]}, "run_times": ["melt and quench of 2 cells with the learned potential PET-MAD, 64 runs (164 atoms): 2,017 to 5,329 s each on 4 vCPUs (AMD EPYC, Intel Xeon).", "r²SCAN relaxation, 128 runs (164 atoms): 129 to 757 s each on 16 vCPUs (AMD EPYC, Intel Xeon).", "HSE06 single point, 4 runs (164 atoms): 446 to 732 s each on 16 vCPUs (AMD EPYC, Intel Xeon)."]}